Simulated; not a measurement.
{"formula": "Fr2ThF6", "space_group": "P-62m", "property": "refractive index and optical absorption", "method": {"name": "r²SCAN with spin–orbit coupling, by independent particles, with the shift that would give HSE06's gap without the coupling, and without excitons, local fields or phonons", "program": "dft", "known_error": "In our tests it missed 15 measured gaps of compounds of Tl, Pb or Bi by 0.4 eV on average, mostly too low, and eight refractive indices were 4% too high."}, "notes": ["Each transition is smeared by 0.1 eV, which limits how well an onset is placed.", "The onsets rest on HSE06's gap, which is too narrow in such halides, and leave out excitons, which lower a real edge and so take back part of that error. In our tests on five, that gap lay from 1.5 eV under the measured edge of absorption to 0.3 above it.", "The remaining notes are on the crystal's structure and ground state.", "Nearly all the compounds of Fr from which the hull is built are copies of like elements' compounds, so a missing competing phase is likelier than usual.", "The gap of a halide in r²SCAN is typically 25 to 35% too narrow, by our tests."], "structure": {"cell": {"a": 7.355, "c": 3.897}, "sites": [["Fr", "2c", "1/3", "2/3", 0], ["Th", "1b", 0, 0, 0.5], ["F", "3f", 0.205, 0, 0], ["F", "3g", 0.6898, 0, 0.5]], "relaxed_in": "r²SCAN", "starting_structure": "a guess, made by putting other elements into another crystal's structure, with its cell estimated from like compounds, by learned potentials and a fit to DFT's volumes"}, "values": {"refractive_index_at_long_wavelengths": 1.59, "electronic_permittivity": 2.53, "refractive_index_at_589_nm": 1.6, "refractive_index_at_589_nm_by_polarisation": {"across c": 1.6, "along c": 1.62}, "birefringence_at_long_wavelengths": 0.019, "birefringence_at_589_nm": 0.02, "abbe_number": 79, "onset_of_direct_absorption_at_1_per_μm_eV": 8.07, "onset_above_band_gap_eV": 0.08, "onset_of_direct_absorption_at_10_per_μm_eV": 8.64, "direct_absorption_at_589_nm_per_μm": 0, "efficiency_of_an_ideal_solar_cell_0.5_μm_thick_by_direct_absorption_percent": 0.0}, "ground_state": {"method": "r²SCAN", "program": "dft", "energy_above_hull_meV_per_atom": 0, "magnetic_order": "none"}, "notes_on_the_results": {"notes": ["Every transition is moved up by 1.35 eV, which without the coupling would make the least direct gap 8.21 eV, as in HSE06. The coupling narrows r²SCAN's least direct gap by 0.18 eV, to 6.69 eV, which the shift makes 8.03 eV. It narrows r²SCAN's band gap by 0.11 eV, and the same change turns the 8.10 eV in HSE06 into 7.98 eV.", "The polarisations' onsets lie close together: their spread, from where one reaches 1 per μm to where all do, is 0.03 eV.", "Up to 15 eV, the mean ε₂, smoothed by 0.1 eV, has peaks of 2.4 at 10.9 eV and 4.0 at 13.5 eV.", "Without the coupling, by the same functional and shift, absorption would reach 1 per μm at 8.24 eV, which is 0.14 eV above its band gap of 8.10 eV; the index at 589 nm would be 1.60; the Abbe number would be 82.2; a film's efficiency would be 0.0%.", "HSE06's own gap with the coupling is 7.82 eV, where this spectrum takes 7.98."]}, "run_times": {"this_property": ["r²SCAN single point (9 atoms, 54 k-points): 4 s on 4 vCPUs (AMD EPYC).", "HSE06 single point with band energies (9 atoms, 45 k-points, bands at 5 k-points): 13 s on 16 vCPUs (AMD EPYC).", "r²SCAN+SOC single point with band energies (9 atoms, 54 k-points, with a search for the band edges over many further k-points): 71 s on 16 vCPUs (Intel Xeon).", "r²SCAN+SOC single point with independent-particle optics (9 atoms, 128 k-points, 16,000-point k-mesh for the optics, 106 empty bands): 25 min on 32 vCPUs (Intel Xeon).", "r²SCAN single point with independent-particle optics (9 atoms, 128 k-points, 16,000-point k-mesh for the optics, 53 empty bands): 5.8 min on 16 vCPUs (Intel Xeon).", "r²SCAN single point with independent-particle optics (9 atoms, 112 k-points, 53 empty bands, k·p interpolation between the k-points): 3.4 min on 4 vCPUs (AMD EPYC).", "Together these used 16 vCPU-hours."]}}